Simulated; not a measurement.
{"formula": "Y5Ga2Al", "space_group": "I4/mcm", "property": "magnetic moments under pressure", "method": {"name": "r²SCAN, from cells of slightly less and more volume with the shape and atoms relaxed, at 0 K", "program": "dft", "known_error": "In our tests of r²SCAN on three strongly magnetic metals, the net moment's fall with pressure was within 12% of the measured one in two of them, but three times too small in YFe₂, and in 29 crystals whose d ln m/d ln V was 1 or more, another meta-GGA found no magnetic order in half, and typically differed by a factor of two in the rest."}, "caution": "The crystal's structure or ground state is in some doubt; see the notes after the results.", "structure": {"cell": {"a": 7.705, "c": 14.249}, "sites": [["Y", "4c", 0, 0, 0], ["Y", "16l", 0.1697, 0.6697, 0.1449], ["Ga", "8h", 0.3783, 0.8783, 0], ["Al", "4a", 0, 0, 0.25]], "relaxed_in": "r²SCAN", "starting_structure": "a calculated one from the Alexandria database"}, "values": {"log_moment_slope_with_log_volume": 0.59, "hydrostatic_bulk_modulus_GPa": 60.2}, "ground_state": {"method": "r²SCAN", "program": "dft", "energy_above_hull_meV_per_atom": 0, "magnetic_order": "ferromagnetic", "kind_of_order_is_decided_in_this_method": false}, "notes_on_the_results": {"notes": ["With 2% less and more volume (steps of 0.02 in ln V), and the shape and atoms relaxed, in the same magnetic order, the pressure changes by +1.24 and −1.16 GPa, which is a bulk modulus of 60.2 GPa. Each 1% of volume changes a by 0.28% and c by 0.45%.", "The integral of the spin density's size, which is 0.12 μB per atom, changes by −1.19% when squeezed and by +1.15% when stretched, so d ln m/d ln V is 0.59. The net moment changes by −0.009 and +0.008 μB per formula unit.", "The remaining notes are on the crystal's structure and ground state.", "The magnetic order is undecided, since the lowest states are too close to rank with confidence. DFT often gives a metal weak moments that the real one lacks, so this one's may not be real."]}, "run_times": {"this_property": ["r²SCAN relaxation in a fixed cell, 7 runs (16 atoms, 245 k-points, spin-polarised): from 43 s (2 steps) to 73 s (3 steps) on 16 vCPUs (AMD EPYC), summing to 6.3 min."]}}